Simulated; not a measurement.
{"material": "amorphous SiO₂/largely crystalline HfO₂ with an oxide layer of 75% Al and 25% W", "family": "dipole layers between amorphous silica and largely crystalline hafnia", "design": {"dopant": "W", "codopant": "Al", "share": 75}, "added_cations_1e14_per_cm2": {"Al": 5.44, "W": 1.81}, "method": "Learned potentials made this structure. NEP89 quenched the two films, and PET-MAD relaxed them, and then, with every mass set to 25 u, melted the middle of the stack at 5000 K, held it at 3200 K for 4.5 ps, cooled it to 1400 K in 9 ps and then to 100 K, and relaxed it. r²SCAN in our DFT code at 500 eV (PAW, Γ point, dipole correction) then relaxed it for up to 12 steps, towards 0.12 eV/Å. Atoms tagged 0 stayed where the potentials put them, and those tagged 2 moved as one body. The undoped stacks' and crystalline oxides' values were calculated beforehand in our DFT code, with the same PAW files. A threshold shift is the vacuum step of a blank, which is the same stack with a layer of HfO₂, less this stack's.", "check_against_measurements": {"summary": "This method missed its check against measured shifts twice. At first, against the stack with no layer, only three of La, Al, Y, Mg and Sc had the right sign, where four were asked. The blank was brought in after that, and Ti, Ta, Sr and three lanthanides were tried, the last with Y standing in for them in the melt. Differences between layers were then 0.32 V off (root mean square), where 0.25 was allowed and predicting no change gives 0.44. Against the blank, ten of the 11 shifts were too negative, and two of the three measured as positive weren't reproduced. The most negative shift was about twice the largest reported for it, and for the four new elements with negative measured shifts, differences were no better than predicting none. So the check supports a large change's direction, and not its size. Most measured doses are unknown, and two values are inferred from abstracts. The other elements, and the gap, thickness and energy, are unchecked.", "properties": {"threshold shift": {"bar": "missed, with differences between layers 0.32 V off, where 0.25 was allowed and predicting no change gives 0.44, and two of three measured positive shifts not reproduced", "least_change_taken_as_resolved": "0.75 V"}}}, "limits": "There is no silicon channel, gate metal or fixed charge, and the layer was put at the interface by hand. The potentials have no explicit long-range electrostatics. PET-MAD's energies favour large dipoles more than r²SCAN's do, so it probably exaggerates differences between layers. The slab's free faces can set its gap. The melt's height is fixed by an assumed volume for each oxide, which the added thickness mostly repeats.", "zero_of_the_shifts": "The blank only adds HfO₂ to HfO₂, which should shift nothing, yet its vacuum step lies 0.26 ± 0.05 V from that of the stack with no layer, for an unknown cause. So the zero of these shifts is unsure by about that much, and those from the blank were mostly more negative than the measured ones.", "cells": 125, "threshold_shift_V": {"mean": 0.065, "standard_error": 0.077}, "added_thickness_angstrom": {"mean": 2.552, "standard_error": 0.024}, "slab_gap_r2SCAN_plus_HSE06_opening_eV": {"mean": 4.155, "standard_error": 0.053}, "energy_per_cation_from_crystalline_oxide_eV": {"mean": 0.353, "standard_error": 0.031}, "single_cells_shifts_V": [-0.14, 0.69, 0.53, 1.39, -0.03, 1.23, 1.08, 0.19, 1.1, 0.21, 0.36, -0.5, -0.23, 0.18, -0.22, -1.27, 2.14, 0.04, -0.17, -0.45, 0.08, 2.49, 0.05, -0.24, -0.48, 0.55, -1.02, -0.61, 0.19, 0.43, -0.58, -0.56, 0.67, 0.04, 0.76, 0.74, -2.03, -1.71, -0.5, 0.12, -0.78, -0.98, -0.5, 0.79, -0.25, 1.24, 0.8, 0.2, 1.27, 0.66, -0.52, -0.82, 0.97, 1.55, -0.75, 0.96, -2.25, 0.41, 0.33, -1.73, 0.39, 1.09, -0.65, 0.72, -0.03, 0.58, -0.24, 0.75, -0.1, -1.19, -0.86, 0.85, 1.41, -0.07, -0.54, -1.11, -0.67, -0.88, -0.21, 0.7, 0.61, 1.95, -0.25, -1.94, -0.54, 0.9, -0.78, -0.64, -1.18, 0.24, 0.53, 0.49, 0.95, -0.86, 0.17, 0.99, -0.21, -0.97, -0.32, 0.81, -1.39, 0.48, 0.93, 0.23, -0.35, 0.71, 1.13, 0.91, 0.29, -0.48, -0.57, 0.67, 0.78, -0.01, -0.8, -0.76, -0.24, 0.39, -0.1, 0.9, 0.11, -1.0, -0.03, 1.1, 0.22], "report": "Means over 125 cells, each ± its standard error. Learned potentials melted, quenched and relaxed them, and r²SCAN relaxed their middles further.\nLeft out: 3 because the gap was under 0.2 eV.\nThreshold shift from the blank: +0.06 ± 0.08 V. Single cells scatter by 0.86 V, with quartiles of −0.54, +0.08 and +0.71 V.\nThat is a dipole of +0.02 ± 0.03 D for each added cation, counted positive where the hafnia's side is positive.\nFrom the stack with no layer, the shift would be +0.33 ± 0.08 V. The check against measurements didn't settle which zero is better.\nFormal ionic charges on the same atoms, with no electronic screening, would give +0.13 ± 0.30 V from the blank.\nIn 4 of the cells, HSE06 at fixed atoms moves the shift by +0.00 ± 0.01 V. That isn't included.\nMeasured with Al alone, in other stacks: +40 mV for each 10¹⁴/cm² (Suarez-Segovia et al., IEEE Electron Device Letters), and +0.12 V for 0.56 nm of its oxide (Zheng et al., IEEE Transactions on Electron Devices, 2022).\nNo measured shift was compared for W.\nAl: effective coordination number 4.1, with Al–O bonds of 1.79 Å. Of its oxygens, 34% also bind Si and 55% Hf. Its depths have a standard deviation of 2.0 Å.\nW: effective coordination number 4.5, with W–O bonds of 1.83 Å. Of its oxygens, 16% also bind Si and 51% Hf. Its depths have a standard deviation of 1.5 Å.\nAgainst the stack with no layer, Si–O–Si bridges change by −1.2 ± 0.2 a cell, and oxygens on just one Si by +2.4 ± 0.4. Against the blank, whose HfO₂ itself opens about two bridges, they change by +0.8 ± 0.2 and −1.7 ± 0.4.\nThickness added to the stack with no layer: +2.55 ± 0.02 Å. The melt was held 2.48 Å taller, by an assumed 34.1 Å³ for each added cation with its oxygen, so this thickness mostly repeats an input.\nGap of the whole slab: 4.16 ± 0.05 eV, against 5.09 in the blank. It is r²SCAN's mean of 3.02 eV, plus the 1.13 eV that HSE06 adds in 4 of the cells.\nIn r²SCAN the highest filled state lies 95% on O, with 31% in the two unmelted outer layers. In r²SCAN the lowest empty state lies 54% on W, 39% on O, with 2% in the two unmelted outer layers. A state's shares are as our DFT code divides it among the atoms, and another division would give other shares.\nEnergy to take in a cation from Al₂O₃ (space group 167, relaxed in r²SCAN in VASP) and WO₃ (space group 14, relaxed in r²SCAN in VASP): +0.35 ± 0.03 eV. It includes what the fast quench leaves in the glass.\nr²SCAN's root mean square force on the melted atoms was 0.18 eV/Å before it relaxed them. The largest force left in a cell has a median of 0.10 eV/Å, and is at most 1.39.", "run_times": ["melt and quench of 2 cells with the learned potential PET-MAD, 64 runs (167 atoms): 2,477 to 5,431 s each on 4 vCPUs (AMD EPYC, Intel Xeon).", "r²SCAN relaxation in our DFT code, 128 runs (167 atoms): 90 to 1,024 s each on 16 vCPUs (AMD EPYC, Intel Xeon).", "HSE06 single point in our DFT code, 4 runs (167 atoms): 403 to 511 s each on 16 vCPUs (AMD EPYC)."]}